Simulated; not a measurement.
{"formula": "Cu4Sb", "space_group": "I4/m", "property": "electric field gradients and quadrupole couplings", "method": {"name": "r²SCAN", "program": "dft", "known_error": "In our tests on 74 crystals, 83 quadrupole couplings of various elements lay typically 10% from the measured ones, and within 25% four times in five, though small ones can be far off."}, "notes": ["The gradients are for atoms at rest. Vzz is the tensor's principal value of largest size. A coupling is the size of eQVzz/h, for the isotope's tabulated quadrupole moment Q (Stone, IAEA, INDC(NDS)-0833, 2021).", "Spin–orbit coupling is left out, which can move the gradients at and beside Sb. In our tests it moved some heavy elements' by next to nothing, and Bi's in Bi₂Se₃ by over half."], "caution": "Some of these results are doubtful; see the notes after them.", "values": {"sites": {"Cu": {"Vzz_1e21_V_per_m2": 1.8, "asymmetry": 0.6, "Vzz_axis": "at right angles to c (towards a neighbouring Cu)", "isotope": "63Cu", "quadrupole_coupling_size_MHz": 9.59, "highest_NQR_line_MHz": 5.07}, "Sb": {"Vzz_1e21_V_per_m2": -3.5, "asymmetry": 0.0, "isotope": "121Sb", "quadrupole_coupling_size_MHz": 46.0, "highest_NQR_line_MHz": 13.8}}}, "structure": {"cell": {"a": 6.043, "c": 3.774}, "sites": [["Cu", "8h", 0.1864, 0.4029, 0], ["Sb", "2a", 0, 0, 0]], "relaxed_in": "r²SCAN", "starting_structure": "a calculated one from the Alexandria database"}, "ground_state": {"method": "r²SCAN", "program": "dft", "energy_above_hull_meV_per_atom": 104, "magnetic_order": "none"}, "notes_on_the_results": {"notes": ["By Löwdin's projections, Cu's d orbitals hold 9.79 electrons, and dxy + dx²−y² − (dxz + dyz)/2 − dz² is +0.02, with z along the axis of Vzz. These counts move charge from anions to cations, so they compare only between sites with like neighbours, and to about 0.03 electron. A positive imbalance makes Vzz more positive, but uneven p orbitals, which aren't counted, often outweigh it.", "At Sb, a coarser mesh of k-points may change the gradient by up to a quarter, or by 0.04 × 10²¹ V/m² where it is small."]}, "run_times": {"this_property": ["r²SCAN single point with electric field gradients (5 atoms, 6,000 k-points): 8 s on 16 vCPUs (AMD EPYC).", "r²SCAN single point with electric field gradients (5 atoms, 2,916 k-points): 31 s on 4 vCPUs (Intel Xeon).", "r²SCAN single point (5 atoms, 1,296 k-points): 25 s on 4 vCPUs (Intel Xeon).", "Together these used 5.9 vCPU-minutes."]}}